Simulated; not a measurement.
{"formula": "CaPtRhO6", "space_group": "P-31c", "property": "magnetic moments under pressure", "method": {"name": "r²SCAN, from cells of slightly less and more volume with the shape and atoms relaxed, at 0 K", "program": "dft", "known_error": "In our tests of r²SCAN on three strongly magnetic metals, the net moment's fall with pressure was within 12% of the measured one in two of them, but three times too small in YFe₂, and in 29 crystals whose d ln m/d ln V was 1 or more, another meta-GGA found no magnetic order in half, and typically differed by a factor of two in the rest."}, "notes": ["The values leave out spin–orbit coupling.", "The remaining notes are on the crystal's structure and ground state.", "Without a U, r²SCAN can turn an insulating oxide or halide with moments into a metal.", "The magnetic orders were compared without spin–orbit coupling, which is strong on Rh, and can change which is lowest.", "r²SCAN can give a metal moments that are too large, or that the real one lacks, and can choose the wrong order."], "caution": "The crystal's structure or ground state is in some doubt; see the notes after the results.", "values": {"log_moment_slope_with_log_volume": 0.01, "hydrostatic_bulk_modulus_GPa": 96.6}, "structure": {"cell": {"a": 5.18, "c": 9.889}, "sites": [["Ca", "2b", 0, 0, 0], ["Pt", "2c", "1/3", "2/3", 0.25], ["Rh", "2d", "2/3", "1/3", 0.25], ["O", "12i", 0.004, 0.368, 0.6428]], "relaxed_in": "r²SCAN", "starting_structure": "a calculated one from the Alexandria database"}, "ground_state": {"method": "r²SCAN", "program": "dft", "energy_above_hull_meV_per_atom": 80, "magnetic_order": "ferromagnetic", "kind_of_order_is_decided_in_this_method": false}, "notes_on_the_results": {"notes": ["With 2% less and more volume (steps of 0.02 in ln V), and the shape and atoms relaxed, in the same magnetic order, the pressure changes by +2.01 and −1.85 GPa, which is a bulk modulus of 96.6 GPa. Each 1% of volume changes a by 0.11% and c by 0.78%.", "The integral of the spin density's size, which is 0.34 μB per atom, changes by −0.03% when squeezed and by +0.03% when stretched, so d ln m/d ln V is 0.01. The net moment doesn't change.", "The remaining notes are on the crystal's structure and ground state.", "The magnetic order is undecided, since the lowest states are too close to rank with confidence.", "The gap depends on the order: in r²SCAN and on the same k-points, another state, with opposed spins and no net moment, has a gap of 0.22 eV.", "The Rh ions lie on a symmetry axis and, by a rough count from the net moment, may have their d level partly filled, and no run started from a Jahn–Teller distortion that alternates from ion to ion. So r²SCAN could have missed a gap that needs such a distortion, or an order of the orbitals or charges."]}, "run_times": {"this_property": ["r²SCAN relaxation in a fixed cell, 5 runs (18 atoms, 500 k-points, spin-polarised): from 17 s (1 step) to 41 s (4 steps) on 16 vCPUs (AMD EPYC), summing to 2.3 min."]}}